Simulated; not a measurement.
{"formula": "BaGdAuSe3", "space_group": "Cmcm", "property": "dielectric response", "method": {"name": "r²SCAN+rVV10 finite displacements for the vibrations and the Born charges, by forces and Berry phases, and PBEsol perturbation theory for the electronic permittivity, at 0 K, in its magnetic order and averaged over that order's domains", "program": "dft", "known_error": "In our tests on magnetic insulators, nearly all with a U, PBEsol's electronic permittivity on its own structures was typically 17% above the measured one (17 crystals, whose mean errors ran from 5 to 40%), and in CrN, where it stood in as it does here, both permittivities were about 35% above those of one measured film."}, "notes": ["The indices and the reflectance, at normal incidence, hold well below the gap and above the vibrations, and the polarisability is by Clausius and Mossotti's relation. A single permittivity is a mean over directions, and the single index and the reflectance follow from the mean electronic permittivity. The principal indices are listed lowest first, and the birefringence is their spread.", "Tensors have x along a and y in the plane of a and b, and a Born tensor is that of the atom at its site's listed position, with a row for each direction of the field. An element's sites are numbered in the structure's order.", "The listed frequencies are harmonic, at Γ and transverse, with each degenerate set given once. Stability away from Γ wasn't calculated.", "The values leave out spin–orbit coupling.", "The remaining notes are on the crystal's structure and ground state.", "The gap in r²SCAN+rVV10 is typically 20 to 30% too narrow, by our tests.", "r²SCAN+rVV10 can choose the wrong magnetic order, or give one to a crystal that really has none."], "caution": "Some of these results are doubtful; see the notes after them.", "structure": {"cell": {"a": 4.235, "b": 14.117, "c": 10.712}, "sites": [["Ba", "4c", 0, 0.2484, 0.25], ["Gd", "4a", 0, 0, 0], ["Au", "4c", 0, 0.5356, 0.25], ["Se", "4c", 0, 0.9208, 0.25], ["Se", "8f", 0, 0.3607, 0.5507]], "relaxed_in": "r²SCAN+rVV10", "starting_structure": "a measured one from the Crystallography Open Database"}, "values": {"static_permittivity": null, "electronic_permittivity": 8.75, "ionic_permittivity": null, "refractive_index": 2.96, "principal_refractive_indices": [2.796, 3.034, 3.036], "birefringence": 0.24, "reflectance_below_the_gap": 0.245, "electronic_polarisability_Å3_per_formula_unit": 27.5, "static_permittivity_tensor": null, "electronic_permittivity_tensor": [[9.22, 0, 0], [0, 7.82, 0], [0, 0, 9.2]], "born_charges_e": [{"site": "Ba", "mean": 3.01, "tensor": [[2.64, 0, 0], [0, 3.7, 0], [0, 0, 2.68]]}, {"site": "Gd", "mean": 3.78, "tensor": [[4.42, 0, 0], [0, 2.31, 0.35], [0, 0.39, 4.61]]}, {"site": "Au", "mean": 0.67, "tensor": [[0.81, 0, 0], [0, 0.62, 0], [0, 0, 0.56]]}, {"site": "Se1", "mean": -2.59, "tensor": [[-2.5, 0, 0], [0, -2.15, 0], [0, 0, -3.11]]}, {"site": "Se2", "mean": -2.43, "tensor": [[-2.69, 0, 0], [0, -2.24, 0.16], [0, 0.24, -2.37]]}], "infrared_active_frequencies_cm-1": [7, 43, 52, 59, 78, 84, 99, 110, 117, 126, 147, 149, 153, 164, 172, 178], "permittivity_that_each_adds": null, "other_optical_frequencies_cm-1": [19, 43, 48, 49, 67, 68, 83, 112, 116, 121, 131, 141, 146, 148, 164, 175, 184], "highest_polar_longitudinal_frequency_cm-1": 186}, "ground_state": {"method": "r²SCAN+rVV10", "program": "dft", "energy_above_hull_meV_per_atom": 3, "magnetic_order": "antiferromagnetic"}, "notes_on_the_results": {"notes": ["Perturbation theory here doesn't take r²SCAN with spin, so the electronic permittivity is PBEsol's, on the same structure. HSE06 gave no electronic permittivity. The response to a field didn't converge with the k-points of our usual mesh, and no finer one was run. So PBEsol stood in for HSE06. In our tests PBEsol+U's value was 8 to 34% above HSE06's in seven magnets, and 81% in one with a narrow gap, so it doesn't compare well with another crystal's in HSE06.", "The static permittivity is too unsure to count as a result. A polar vibration, at 7 cm⁻¹, is too near zero to tell whether the crystal would distort, since for such a vibration a real frequency under 20 cm⁻¹ can't be told from an imaginary one. As calculated, the static permittivity would be 32.6 along a, 14.6 along b and 19.7 along c, with a mean of 22.3. The polar vibrations' mean frequency, weighted by what each adds and taken over inverse squares, is only roughly 12 cm⁻¹.", "The lowest optical vibration's kinetic energy is 64% Au, 19% Se and 16% Gd, and the highest one's 97% Se.", "The structure's symmetry forbids piezoelectricity.", "For comparison, the crystal was relaxed again and calculated wholly in PBEsol, without dispersion forces. Its volume there is 2.6% smaller. Its gap on the k-mesh is then 0.96 eV. That gives a mean electronic permittivity of 8.87 and a static one of 18.2, with the lowest vibration at 27 cm⁻¹. That relaxation, and any run in PBEsol with phonons or Berry phases, count in this record's times, but not in its values.", "A separate calculation in HSE06, on the structure that is given, and free to go on to a finer k-mesh, gave a mean electronic permittivity of 7.03."]}, "run_times": {"this_property": ["r²SCAN+rVV10 finite-difference Γ-point phonons with their ground state (24 atoms, 24 k-points, spin-polarised): 25 min on 16 vCPUs (AMD EPYC).", "r²SCAN+rVV10 single point with Berry-phase polarisation, 22 runs (24 atoms, 48 k-points, spin-polarised): 41 to 86 s each on 16 vCPUs (AMD EPYC), summing to 25 min.", "HSE06 single point (24 atoms, 8 k-points, spin-polarised): 66 s on 16 vCPUs (AMD EPYC).", "HSE06 DFPT permittivity and Born charges with their ground state (24 atoms, 8 k-points, spin-polarised): 64 min on 32 vCPUs (AMD EPYC).", "PBEsol single point (24 atoms, 20 k-points, spin-polarised): 43 s on 4 vCPUs (AMD EPYC).", "PBEsol single point, 3 runs (24 atoms, spin-polarised): from 29 s (60 k-points) to 33 s (64 k-points) on 16 vCPUs (AMD EPYC), summing to 93 s.", "PBEsol single point with band energies, 4 runs (24 atoms, 60 k-points, spin-polarised): from 35 s (bands at 10 k-points) to 1.7 min (bands at 89 k-points) on 16 vCPUs (AMD EPYC), summing to 4.6 min.", "PBEsol DFPT permittivity and Born charges with their ground state (24 atoms, 40 k-points, further k-points of its own for the field's response, spin-polarised): 13 min on 16 vCPUs (AMD EPYC).", "PBEsol relaxation (24 atoms, 36 k-points, spin-polarised, 5 steps): 46 s on 16 vCPUs (AMD EPYC).", "PBEsol DFPT Γ-point phonons, permittivity and Born charges with their ground state (24 atoms, 40 k-points, further k-points of its own for the field's response, spin-polarised): 19 min on 16 vCPUs (AMD EPYC).", "Together these used 58 vCPU-hours."]}}